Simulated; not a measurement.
{"formula": "Y6Mg23S", "space_group": "Fm-3m", "property": "electric field gradients and quadrupole couplings", "method": {"name": "r²SCAN", "program": "dft", "known_error": "In our tests on 74 crystals, 83 quadrupole couplings of various elements lay typically 10% from the measured ones, and within 25% four times in five, though small ones can be far off."}, "notes": ["The gradients are for atoms at rest. Vzz is the tensor's principal value of largest size. A coupling is the size of eQVzz/h, for the isotope's tabulated quadrupole moment Q (Stone, IAEA, INDC(NDS)-0833, 2021). A site's number counts its element's sites in the structure's order."], "caution": "Some of these results are doubtful; see the notes after them.", "structure": {"cell": {"a": 14.231}, "sites": [["Y", "24e", 0.3048, 0, 0], ["Mg", "4a", 0, 0, 0], ["Mg", "24d", 0, 0.25, 0.25], ["Mg", "32f", 0.1207, 0.1207, 0.1207], ["Mg", "32f", 0.3305, 0.3305, 0.3305], ["S", "4b", 0.5, 0.5, 0.5]], "relaxed_in": "r²SCAN", "starting_structure": "a guess, made by putting other elements into another crystal's structure, and relaxing or resizing it with learned potentials"}, "values": {"sites": {"Y": {"Vzz_1e21_V_per_m2": 1.99, "asymmetry": 0.0}, "Mg1": {"Vzz_1e21_V_per_m2": 0.0}, "Mg2": {"Vzz_1e21_V_per_m2": -0.51, "asymmetry": 0.83, "Vzz_axis": "along ⟨110⟩", "isotope": "25Mg", "quadrupole_coupling_size_MHz": 2.48, "highest_NQR_line_MHz": 0.673}, "Mg3": {"Vzz_1e21_V_per_m2": 0.0}, "Mg4": {"Vzz_1e21_V_per_m2": 0.04}, "S": {"Vzz_1e21_V_per_m2": 0.0}}}, "ground_state": {"method": "r²SCAN", "program": "dft", "energy_above_hull_meV_per_atom": 0, "magnetic_order": "none"}, "notes_on_the_results": {"notes": ["At Mg2, a coarser mesh of k-points changes the gradient by 7%.", "At Mg4, a coarser mesh of k-points changes the gradient by 32%.", "At Mg3, Vzz is under 0.005 in size, and is counted as zero.", "At Y, a coarser mesh of k-points may change the gradient by up to a quarter, or by 0.04 × 10²¹ V/m² where it is small.", "At Mg4 the asymmetry comes out as 0.00, with Vzz along ⟨111⟩, and 25Mg's coupling and highest NQR line as 0.187 and 0.056 MHz. Only Vzz is given as a value, and it shows only that the gradient is near zero, since in a metal so small a one may be mostly the k-mesh's noise.", "Where the asymmetry is near 1, Vzz's sign and axis say little."]}, "run_times": {"this_property": ["r²SCAN single point with electric field gradients (30 atoms, 5×5×5 k-mesh): 9 s on 16 vCPUs (AMD EPYC).", "r²SCAN single point with electric field gradients (30 atoms, 4×4×4 k-mesh): 29 s on 4 vCPUs (Intel Xeon).", "Together these used 4.3 vCPU-minutes."]}}